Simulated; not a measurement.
{"formula": "MnPd2Ag", "space_group": "P4/mmm", "property": "relaxed structure and formation energy", "method": {"name": "r²SCAN", "program": "dft", "known_error": "On magnetic metals in our tests, it missed measured formation enthalpies by 0.08 eV per atom and volumes by 2% on average. Its competing phases and elements may have used any of our builds. Put on one zero, their energies agreed within 0.13 meV per atom in nine of ten, but about one magnetic run in fifty ended in another state."}, "notes": ["A learned potential took the relaxation's first steps, and DFT finished it. No distortion of lower symmetry was looked for, except any that an order of spins or orbitals brings, so the crystal may be unstable against one.", "The hull is built from a list of measured and predicted phases of these elements, in the same method. Most of those were relaxed by a learned potential and then loosely by DFT, which in a few left the potential's cell as it was.", "In our tests the cohesive energies of 22 transition metals missed by 0.4 eV per atom on average, and a compound carries its elements' errors in proportion.", "The states at the Fermi level are averaged over about 0.1 eV.", "The formation energy is relative to antiferromagnetic δ-Mn (lower in r²SCAN than its usual form), fcc Pd (ferromagnetic in r²SCAN, unlike the real metal; the moments lower that metal by about 10 meV per Pd atom) and fcc Ag.", "r²SCAN can give a metal moments that are too large, or that the real one lacks, and can choose the wrong order."], "values": {"formation_energy_eV_per_atom": -0.339, "energy_above_hull_meV_per_atom": 7, "cohesive_energy_eV_per_atom": 3.91, "band_gap_eV": 0.0, "states_at_fermi_level_per_eV_per_atom": 0.31, "unenhanced_sommerfeld_coefficient_mJ_per_K2_per_mol_of_atoms": 0.74, "density_g_per_cm3": 10.11, "volume_Å3_per_atom": 15.42, "magnetic_order": "antiferromagnetic", "kind_of_order_is_decided_in_this_method": true, "net_moment_μB_per_formula_unit": 0.0, "dimensions_of_bonding": 3, "is_polar": false, "nearest_neighbours_Å": {"Mn–Pd": 2.66, "Pd–Ag": 2.84}, "neighbours": {"Mn": "8 Pd at 2.66 Å and 4 Mn at 2.92 Å [cuboctahedron]", "Pd": "4 Mn at 2.66 Å, 4 Ag at 2.84 Å and 4 Pd at 2.92 Å [cuboctahedron]", "Ag": "8 Pd at 2.84 Å and 4 Ag at 2.92 Å [cuboctahedron]"}, "shortest_distances_of_other_pairs_Å": {"Mn–Ag": 3.63}, "lowest_mixture_of_other_formulas": [{"formula": "MnPd2", "space_group": "Pnma", "share_of_atoms": 0.4, "formation_energy_eV_per_atom": -0.454, "structure_is_from": "the Materials Project"}, {"formula": "PdAg3", "space_group": "P4/mmm", "share_of_atoms": 0.333, "formation_energy_eV_per_atom": -0.075, "structure_is_by_analogy": true}, {"formula": "Mn7Pd9", "space_group": "I4/mmm", "share_of_atoms": 0.267, "formation_energy_eV_per_atom": -0.521, "structure_is_from": "the Materials Project"}], "energy_above_that_mixture_meV_per_atom": 7}, "structure": {"cell": {"a": 2.916, "c": 7.256}, "sites": [["Mn", "1a", 0, 0, 0], ["Pd", "2h", 0.5, 0.5, 0.2316], ["Ag", "1b", 0, 0, 0.5]], "relaxed_in": "r²SCAN", "before_relaxation": {"source": "a calculated one from the Alexandria database", "space_group": "P4/mmm", "cell": {"a": 2.936, "c": 7.356}, "sites": [["Mn", "1a", 0, 0, 0], ["Pd", "2h", 0.5, 0.5, 0.2274], ["Ag", "1b", 0, 0, 0.5]]}}, "notes_on_the_results": {"notes": ["Another structure of this formula, one built by analogy with a form of MnPd₂Au, in space group Fm-3m, lies 53 meV per atom above the crystal."]}, "run_times": {"relaxation_and_ground_state": ["The learned potential PET-OMat, first guess at the structure, which DFT may not use (4 atoms): 11 s on 4 vCPUs (AMD EPYC).", "r²SCAN single point, 11 runs (spin-polarised): from 5 s (4 atoms, 726 k-points, light settings) to 15 s (8 atoms, 800 k-points) on 4 vCPUs (AMD EPYC), summing to 91 s.", "r²SCAN single point, 2 runs (16 atoms, 192 k-points, spin-polarised, light settings): 34 to 36 s each on 16 vCPUs (Intel Xeon).", "r²SCAN relaxation (4 atoms, 588 k-points, spin-polarised, 5 steps): 13 s on 4 vCPUs (AMD EPYC).", "r²SCAN relaxation, 2 runs (spin-polarised): 14 s (8 atoms, 400 k-points, 6 steps) and 24 s (4 atoms, 3,388 k-points, 7 steps) on 16 vCPUs (Intel Xeon).", "r²SCAN single point with band energies (8 atoms, 800 k-points, bands at 172 k-points, spin-polarised): 26 s on 16 vCPUs (Intel Xeon).", "Together these used 43 vCPU-minutes."]}}